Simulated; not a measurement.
{"material": "ZrMo₂ on AlGaN₂(000-1)", "family": "contacts to nitride semiconductors", "design": {"semiconductor": "AlGaN2", "face": "(000-1)", "contact": "ZrMo2"}, "name": "ZrMo₂ on AlGaN₂(000-1)", "semiconductor": "AlGaN2", "semiconductor_face": "(000-1)", "contact": "ZrMo2", "contact_structure": "relaxed from COD 1522745", "contact_space_group": "Fd-3m", "spin": "none, so any magnetic order is left out", "terminating_element": null, "segregated_element": null, "method": "Periodic cells of alternating semiconductor and contact, each with two interfaces and its own orientation of the contact, which takes the strain. The learned potential PET-MAD chose each cell's endings and arrangement. Our DFT code then relaxed all but the semiconductor's middle in r²SCAN (PAW, 480 eV). A barrier joins r²SCAN's Fermi level to the bulk's HSE06 band edges through the electrostatic potential in that middle, with spin–orbit coupling in the valence edge. It is the named face's, and the interface energy is the mean of that face's and the opposite one's. The interface energy is against the bulk semiconductor and the strained contact, whose strain energy is the learned potential's, at the chemical potentials given, which are in the middle of any range that is left free, and against the pure element for any added atoms. That with no reservoir has each cell at the potentials that favour it least, of those that the two crystals allow with the difference between the two mixed elements held as given. A relaxation has settled once its forces are under 0.12 eV/Å and the next step promises under 0.03 eV, or once they are under 0.35 eV/Å and two steps have gained under 0.03 eV.", "check_against_measurements": {"summary": "This method failed its comparison with measurements on such contacts. Against published electron barriers of 13 contacts on GaN and AlN, it was 1.16 eV off (root mean square), though studies of n-type and p-type layers differ by more than that among themselves. Within one study, the difference between two contacts was 1.00 eV off, which is worse than the 0.42 eV of predicting none. AlGaN₂, BN, most compounds and interface energies are unchecked. That comparison came before the search was made to favour stoichiometric faces, and a rerun of most of its cases was still worse than predicting none. The calculated gaps of GaN and AlN are 3.15 and 5.61 eV, against a measured 3.43 (Liu et al., MRS Proceedings) and 6.02 (Physical Review B 82, 075208, 2010). So these values are this method's, and aren't known to be a real contact's.", "properties": {}}, "notes": ["across this face the ordered alloy is a stack of pure planes, and each face is tried with only three of its four endings, so which parent compound's layer the contact meets, and a surplus of up to a plane, needn't be a preference", "on this polar face the barrier is rough, as the potential's slope in the semiconductor's middle is followed in a straight line to the face", "every interface is clean and at 0 K; the search lets the outer 3 to 4 Å of each crystal mix, which for a reactive metal can take up most or all of the contact, as that may be only 11 Å thick", "the search is short and can miss the lowest arrangement, and the barriers have no image lowering or band bending", "the k-mesh is shifted to leave out the zone's centre, so states at a band's very edge aren't sampled; a negative barrier means that the Fermi level lies in the band, and its size is rough", "VASP supplied the band edges' small steps from the k-mesh to the true extrema, and the spin–orbit shift", "the two mixed elements' chemical potentials differ as the energies of formation of AlN and GaN do, or as nearly as the contact allows", "in choosing the cells, any more or less N than a stoichiometric face has was priced at whichever end of the semiconductor's range of chemical potentials favours it least", "AlGaN₂ is an ordered crystal, which stands for the alloy with equal parts", "the search could add or remove outer atoms, so the element that meets the contact needn't be the one that usually ends this face"], "caution": "Some of these results are doubtful; see the notes after them.", "electron_barrier_eV": 0.91, "hole_barrier_eV": 3.28, "hse06_band_gap_eV": 4.18, "interface_energy_J_per_m2": -0.07, "interface_energy_with_no_reservoir_J_per_m2": 0.96, "values_are": "means over the cells", "cells_without_a_result": 0, "barrier_standard_error_eV": 0.27, "barrier_standard_error_is": "from the 0.27 eV by which such a contact's cells usually scatter", "chemical_potentials_against_the_elements_eV": {"Al": -2.6, "Ga": -0.65, "N": -0.65, "Zr": -0.2, "Mo": -0.1}, "cells": [{"contact_face": "(111)", "contact_strains_percent": [1.5, 1.5], "area_angstrom2": 25.7, "formula": "Al12Ga12Mo13N28Zr10", "electron_barrier_eV": 0.91, "hole_barrier_eV": 3.28, "interface_energy_J_per_m2": -0.07, "rough_electron_barrier_at_the_opposite_face_eV": 2.31, "depth_of_the_deepest_atom_whose_bonding_differs_from_the_bulks_angstrom": 5.1, "k_mesh": [6, 6, 1], "largest_force_eV_per_angstrom": 0.028, "relaxation_settled": true, "thickest_mixed_layer_angstrom": 1.4, "contact_atoms": 23, "contact_atoms_over_3.6_angstrom_from_the_semiconductors": 11, "structure_from_the_learned_potential": {"lattice_angstrom": [[4.718, 2.724, 0.0], [-4.718, 2.724, 0.0], [0.337, 0.229, 38.737]], "species": ["Mo", "Mo", "Mo", "Zr", "Mo", "Zr", "N", "N", "Zr", "Zr", "N", "Ga", "N", "N", "N", "Ga", "Ga", "Al", "Al", "Al", "N", "N", "N", "Ga", "Ga", "Ga", "N", "N", "N", "Al", "Al", "Al", "N", "N", "N", "Ga", "Ga", "Ga", "N", "N", "N", "Al", "Al", "Al", "N", "N", "N", "Ga", "Ga", "Ga", "N", "N", "N", "Al", "Al", "Al", "N", "N", "N", "Zr", "Mo", "N", "Zr", "Mo", "Mo", "Mo", "Zr", "Mo", "Zr", "Mo", "Mo", "Mo", "Zr", "Mo", "Zr"], "cartesian_positions_angstrom": [[1.364, 1.512, -15.418], [-0.98, 0.142, -15.388], [-0.991, 2.844, -15.406], [-3.331, 1.524, -13.665], [-0.314, 1.334, -13.156], [-1.708, 4.18, -12.864], [-3.541, 3.254, -12.019], [2.586, 3.33, -11.977], [0.959, 2.377, -10.674], [-2.357, 2.234, -10.616], [-0.783, 3.431, -10.234], [-0.288, 3.714, -8.308], [1.631, 3.686, -9.143], [-1.651, 2.708, -7.303], [-0.188, -0.063, -7.328], [1.378, 0.764, -8.129], [2.699, 3.462, -7.544], [-1.573, 2.751, -5.411], [-0.014, -0.023, -5.416], [1.574, 2.722, -5.357], [-3.164, 3.625, -4.832], [-1.554, 0.927, -4.799], [-0.001, 3.629, -4.817], [-3.145, 3.632, -2.846], [-1.573, 0.908, -2.846], [0.0, 3.632, -2.846], [-1.573, 2.724, -2.178], [0.0, 0.0, -2.178], [1.573, 2.724, -2.178], [-1.573, 2.724, -0.286], [0.0, 0.0, -0.286], [1.573, 2.724, -0.286], [-3.145, 3.632, 0.286], [-1.573, 0.908, 0.286], [0.0, 3.632, 0.286], [-3.145, 3.632, 2.252], [-1.573, 0.908, 2.252], [0.0, 3.632, 2.252], [-1.573, 2.724, 2.919], [0.0, 0.0, 2.919], [1.573, 2.724, 2.919], [-1.571, 2.725, 4.801], [0.001, 0.001, 4.801], [1.574, 2.723, 4.797], [-3.146, 3.633, 5.398], [-1.576, 0.908, 5.394], [0.004, 3.631, 5.397], [-1.581, 0.911, 7.335], [-3.147, 3.634, 7.341], [0.01, 3.632, 7.338], [4.706, 2.728, 8.024], [-1.566, 2.73, 8.023], [1.578, 2.719, 8.057], [4.672, 2.723, 9.876], [-1.536, 2.765, 9.875], [1.578, 2.675, 9.924], [0.019, 3.645, 10.555], [-3.161, 3.57, 10.542], [-1.576, 0.952, 10.568], [-3.117, 1.887, 12.183], [-0.164, 1.673, 12.353], [1.432, 2.659, 12.831], [-1.468, 4.475, 12.946], [-1.408, 1.757, 14.667], [0.891, 3.09, 14.717], [-3.838, 3.051, 14.741], [-1.459, 4.466, 16.285], [1.722, 4.465, 16.868], [0.131, 1.73, 17.397], [-2.225, 3.106, 19.026], [0.13, 4.461, 19.023], [2.491, 3.102, 19.013], [0.129, 1.741, 20.642], [-1.439, 4.473, 21.195], [1.709, 4.467, 21.726]]}, "structure_relaxed_in_r2scan": {"lattice_angstrom": [[4.718, 2.724, 0.0], [-4.718, 2.724, 0.0], [0.343, 0.218, 38.789]], "species": ["Mo", "Mo", "Mo", "Zr", "Mo", "Zr", "N", "N", "Zr", "Zr", "N", "Ga", "N", "N", "N", "Ga", "Ga", "Al", "Al", "Al", "N", "N", "N", "Ga", "Ga", "Ga", "N", "N", "N", "Al", "Al", "Al", "N", "N", "N", "Ga", "Ga", "Ga", "N", "N", "N", "Al", "Al", "Al", "N", "N", "N", "Ga", "Ga", "Ga", "N", "N", "N", "Al", "Al", "Al", "N", "N", "N", "Zr", "Mo", "N", "Zr", "Mo", "Mo", "Mo", "Zr", "Mo", "Zr", "Mo", "Mo", "Mo", "Zr", "Mo", "Zr"], "cartesian_positions_angstrom": [[1.361, 1.463, -15.405], [-1.003, 0.086, -15.414], [-1.007, 2.804, -15.397], [-3.312, 1.463, -13.664], [-0.29, 1.286, -13.218], [-1.727, 4.146, -12.855], [-3.549, 3.226, -11.98], [2.538, 3.281, -11.962], [0.953, 2.323, -10.676], [-2.385, 2.189, -10.588], [-0.793, 3.381, -10.265], [-0.294, 3.725, -8.34], [1.606, 3.606, -9.113], [-1.644, 2.715, -7.305], [-0.198, -0.051, -7.326], [1.379, 0.79, -8.115], [2.705, 3.478, -7.537], [-1.574, 2.748, -5.417], [-0.017, -0.025, -5.422], [1.579, 2.725, -5.362], [-3.164, 3.623, -4.821], [-1.554, 0.924, -4.78], [-0.001, 3.626, -4.805], [-3.145, 3.632, -2.846], [-1.573, 0.908, -2.846], [0.0, 3.632, -2.846], [-1.573, 2.724, -2.178], [0.0, 0.0, -2.178], [1.573, 2.724, -2.178], [-1.573, 2.724, -0.286], [0.0, 0.0, -0.286], [1.573, 2.724, -0.286], [-3.145, 3.632, 0.286], [-1.573, 0.908, 0.286], [0.0, 3.632, 0.286], [-3.145, 3.632, 2.252], [-1.573, 0.908, 2.252], [0.0, 3.632, 2.252], [-1.573, 2.724, 2.919], [0.0, 0.0, 2.919], [1.573, 2.724, 2.919], [-1.572, 2.728, 4.808], [0.001, 0.002, 4.808], [1.573, 2.726, 4.804], [-3.146, 3.636, 5.392], [-1.574, 0.912, 5.387], [0.004, 3.634, 5.392], [-1.576, 0.915, 7.34], [-3.148, 3.638, 7.348], [0.012, 3.635, 7.348], [4.708, 2.73, 8.006], [-1.569, 2.734, 8.003], [1.585, 2.724, 8.035], [4.673, 2.713, 9.888], [-1.538, 2.772, 9.882], [1.585, 2.685, 9.93], [0.028, 3.635, 10.495], [-3.172, 3.581, 10.506], [-1.564, 0.967, 10.541], [-3.102, 1.894, 12.196], [-0.149, 1.586, 12.333], [1.408, 2.662, 12.799], [-1.505, 4.462, 13.094], [-1.413, 1.694, 14.735], [0.876, 3.04, 14.721], [-3.83, 2.985, 14.805], [-1.487, 4.418, 16.36], [1.7, 4.387, 16.956], [0.12, 1.666, 17.455], [-2.229, 3.046, 19.08], [0.127, 4.404, 19.082], [2.488, 3.04, 19.074], [0.131, 1.684, 20.694], [-1.438, 4.402, 21.219], [1.712, 4.404, 21.781]]}}], "notes_on_the_results": {"notes": ["in cell 1 one or more of the contact's atoms have at least four N neighbours, as in their nitride, which the mixed layer's thickness can miss; the barrier is that of this reacted interface", "in cell 1 the two interfaces together hold much more N than the semiconductor's formula gives, as the search could add and remove atoms; a real contact with less N to draw on could have another barrier", "a negative interface energy may mean that the two crystals gain by reacting, or may come from where a free chemical potential was put in its range. The barrier is that of the arrangements found, and another search could give a different one", "the search could add or remove atoms at the chemical potentials given, as if from a reservoir, and the interface energy includes what that gained; had the two crystals been their only source, with pure elements left over or the alloy's proportions shifted, the same cells would give 0.96 J/m², or less if those elements reacted in turn"]}, "run_times": ["structure search with the learned potential PET-MAD (75 atoms): 405 s on 16 vCPUs (AMD EPYC).", "r²SCAN relaxation in our DFT code (75 atoms): 192 s on 16 vCPUs (Intel Xeon).", "r²SCAN single point in our DFT code (75 atoms): 440 s on 16 vCPUs (Intel Xeon)."]}